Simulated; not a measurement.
{"formula": "C11H10Cl2N2O9", "space_group": "P2_12_12", "property": "orbital make-up of the electronic states", "method": {"name": "r²SCAN+rVV10, with Löwdin's projections of the states", "program": "our DFT code", "known_error": "In our tests on 61 crystals, our DFT code and VASP agreed within 0.05 eV on a centre and 1 point on a share nine times in ten, but another choice of orbitals often changes a share by 10 to 60% of itself, and typically moves a centre by 0.1 eV, or by 0.3 for an early metal's d and 0.7 for a metal's p."}, "notes": ["Our DFT code projects the states on free atoms' orbitals, made orthogonal by Löwdin's method, and our own script averages over energy, so counts and shares are approximate.", "A shell's centre is the mean energy of the middle 80% of its filled states, over all its element's atoms, and its marks are the means around their 10% and 90% points. Its count includes its share of the bonds, so a formally empty shell has one too.", "Energies are from the valence-band top, and states are counted down to −12 eV. A shell may have gaps between its marks, so its centre is a mean and needn't be a level. Weight in a distant band can pull a mark far out, and the centre too.", "The shares of the highest filled and the lowest empty state are means over any states that are degenerate with them. Those within 0.3 eV can differ, since a flatter band nearby can outweigh that state.", "The rest of the states lies in shells that aren't named, such as most elements' outer s, or in no orbital, as between the atoms.", "The remaining notes are on the crystal's structure and ground state.", "In a crystal of molecules, the gap in r²SCAN+rVV10 was typically 35 to 45% narrower than by G₀W₀ in our tests."], "caution": "Some of these results are doubtful; see the notes after them.", "values": {"filled_shells": {"C 2p": {"electrons_per_atom": 2.7, "centre_eV": -4.8, "lower_mark_eV": -9.8, "upper_mark_eV": -1.1}, "H 1s": {"electrons_per_atom": 0.6, "centre_eV": -5.99, "lower_mark_eV": -10.4, "upper_mark_eV": -3.1}, "O 2p": {"electrons_per_atom": 4.7, "centre_eV": -2.67, "lower_mark_eV": -7.3, "upper_mark_eV": -0.3}, "N 2p": {"electrons_per_atom": 3.4, "centre_eV": -6.45, "lower_mark_eV": -10.9, "upper_mark_eV": -2.1}, "Cl 3p": {"electrons_per_atom": 1.4, "centre_eV": -7.2, "lower_mark_eV": -7.4, "upper_mark_eV": -5.6}}, "shares_within_0.3_eV_of_the_valence_band_top_percent": {"O 2p": 85, "C 2p": 12, "the rest": 2}, "shares_within_0.3_eV_of_the_conduction_band_bottom_percent": {"C 2p": 76, "O 2p": 19, "N 2p": 1, "the rest": 4}, "shares_of_the_highest_filled_state_percent": {"O 2p": 71, "C 2p": 23, "H 1s": 1, "N 2p": 1, "the rest": 4}, "shares_of_the_lowest_empty_state_percent": {"C 2p": 77, "O 2p": 18, "N 2p": 1, "the rest": 4}}, "structure": {"cell": {"a": 8.43, "b": 14.665, "c": 5.521}, "sites": [["C", "2a", 0, 0, 0.2364], ["C", "4c", 0.128, 0.9528, 0.1011], ["C", "4c", 0.1131, 0.3691, 0.1036], ["C", "4c", 0.1763, 0.4447, 0.2148], ["C", "4c", 0.1942, 0.8757, 0.2045], ["C", "4c", 0.1927, 0.9873, 0.8882], ["H", "4c", 0.0101, 0.3325, 0.1688], ["H", "4c", 0.1241, 0.4706, 0.38], ["H", "4c", 0.1487, 0.8445, 0.3682], ["H", "4c", 0.1449, 0.0483, 0.8061], ["H", "4c", 0.1329, 0.2803, 0.8204], ["O", "2a", 0, 0, 0.4566], ["O", "4c", 0.099, 0.7491, 0.7051], ["O", "4c", 0.1076, 0.588, 0.6667], ["O", "4c", 0.1642, 0.169, 0.2043], ["O", "4c", 0.2471, 0.6809, 0.3889], ["N", "4c", 0.1809, 0.3367, 0.9006], ["Cl", "4c", 0.1978, 0.6713, 0.64]], "relaxed_in": "r²SCAN+rVV10", "starting_structure": "a measured one from the Crystallography Open Database"}, "ground_state": {"method": "r²SCAN+rVV10", "program": "our DFT code", "energy_above_hull_meV_per_atom": 678, "magnetic_order": "none"}, "notes_on_the_results": {"notes": ["What a shell has below the lowest energy that is counted, as in the 2s bands of N, O and F, is left out, so its count can be short. That limit may run through a band here, so the marks and centres of H 1s and N 2p may depend on it.", "The remaining notes are on the crystal's structure and ground state.", "Its volume ends 6% smaller than in the measured structure from which it began. The calculation leaves out thermal and zero-point expansion."]}, "run_times": {"this_property": ["Our DFT code, r²SCAN+rVV10 single point with density of states (68 atoms, 45 k-points, 280-point k-mesh for the density of states): 9.6 min on 16 vCPUs (Intel Xeon)."]}}